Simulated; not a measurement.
{"formula": "RbInBr2", "space_group": "P4/mmm", "property": "band gap", "method": {"name": "HSE06, without phonons or spin–orbit coupling, but for the values that name the coupling", "program": "dft", "known_error": "In our tests on 31 oxides and halides of Zn, Cd, Ga, In, Ge, Sn or Sb, HSE06's gap was nearly always narrower than the measured one, by 0.55 eV on average."}, "values": {"band_gap_eV": 2.3, "gap_type": "direct", "valence_top_at": "R", "conduction_bottom_at": "R", "least_direct_gap_eV": 2.3, "band_gap_with_spin_orbit_eV": 2.26}, "structure": {"cell": {"a": 4.733, "c": 6.676}, "sites": [["Rb", "1a", 0, 0, 0], ["In", "1d", 0.5, 0.5, 0.5], ["Br", "1b", 0, 0, 0.5], ["Br", "1c", 0.5, 0.5, 0]], "relaxed_in": "r²SCAN+rVV10", "starting_structure": "a calculated one from the Open Quantum Materials Database"}, "ground_state": {"method": "r²SCAN+rVV10", "program": "dft", "energy_above_hull_meV_per_atom": 51, "band_gap_eV": 1.88, "magnetic_order": "none"}, "notes_on_the_results": {"notes": ["The gap with spin–orbit coupling is HSE06's, less the 0.04 eV that the coupling takes from the gap in r²SCAN on this structure."]}, "run_times": {"this_property": ["HSE06 single point with band energies (4 atoms, 64 k-points, bands at 1 k-point): 4 s on 16 vCPUs (AMD EPYC).", "r²SCAN single point, 2 runs (4 atoms): 3 s (64 k-points) and 5 s (256 k-points) on 4 vCPUs (Intel Xeon).", "r²SCAN single point with band energies, 2 runs (4 atoms, 64 k-points): 5 s (bands at 20 k-points) and 12 s (bands at 61 k-points) on 4 vCPUs (Intel Xeon).", "r²SCAN+SOC single point with band energies (4 atoms, 64 k-points, with a search for the band edges over many further k-points): 3 s on 16 vCPUs (AMD EPYC).", "Together these used 3.5 vCPU-minutes.", "Of these, the runs added for a study of the band edges with spin–orbit coupling (methods run: r²SCAN, r²SCAN+SOC) used 2.5 vCPU-minutes.", "A calculation may also rest on runs that weren't added for it."]}}